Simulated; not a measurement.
{"formula": "Li3SmSb2", "space_group": "P-3m1", "property": "vacancy", "of": {"defect": "Sm vacancy", "charge": 0}, "method": {"name": "r²SCAN supercell, relaxed in a fixed cell", "program": "our DFT code", "known_error": "In 25 pure metals the vacancy's energy was 0.3 eV from the measured one on average and up to 1.1 eV off; no alloy or metallic compound was checked, and of magnetic compounds only two oxides, whose O vacancies were 0.3 and 0.9 eV too high."}, "notes": ["The values leave out spin–orbit coupling.", "The remaining notes are on the crystal's structure and ground state.", "Sm is calculated as trivalent, with its 4f electrons held in the core, so their moment and levels are left out. Its PAW file is pslibrary's, regenerated with an added f projector that was set by agreement with VASP.", "The ground state's values with spin–orbit coupling are our DFT code's without it, plus the changes that VASP finds in r²SCAN, since our DFT code can't add it with our PAW files that hold 4f electrons in the core."], "caution": "The crystal's structure or ground state is in some doubt; see the notes after the results.", "structure": {"cell": {"a": 4.567, "c": 7.279}, "sites": [["Li", "1a", 0, 0, 0], ["Li", "2d", "1/3", "2/3", 0.1463], ["Sm", "1b", 0, 0, 0.5], ["Sb", "2d", "1/3", "2/3", 0.7526]], "relaxed_in": "r²SCAN", "starting_structure": "a calculated one from the Materials Project"}, "values": {"formation_energy_with_its_atom_put_in_its_element_eV": null, "element_as": null, "change_of_net_moment_without_4f_moments_muB": null}, "ground_state": {"method": "r²SCAN", "program": "our DFT code", "energy_above_hull_meV_per_atom": 0, "magnetic_order_without_4f_moments": "none"}, "notes_on_the_results": {"notes": ["Its energy isn't settled. It seems to shift the Fermi level of so small a supercell, which can make its energy far too high. In a supercell of 54 atoms that repeats every 10.7 Å, the calculation gave 4.66 eV for the vacancy, against rhombohedral Sm (space group R-3m). A lone vacancy's energy in this crystal may be very different, so nothing here counts as a value. A learned potential (PET-OMat) gave DFT its first guess.", "The remaining notes are on the crystal's structure and ground state.", "The ground state's bands, in r²SCAN, touch or overlap only slightly, and that functional can close a real gap."]}, "run_times": {"this_property": ["The learned potential PET-OMat, relaxations of a supercell with a vacancy (53 atoms, 1 defect position): 38 s on 16 vCPUs (AMD EPYC).", "Our DFT code, r²SCAN relaxation in a fixed cell, 3 runs (3×3×3 k-mesh): from 25 s (54 atoms, 4 steps) to 48 s (53 atoms, 11 steps) on 16 vCPUs (AMD EPYC), summing to 2.0 min.", "Our DFT code, r²SCAN single point, 3 runs: from 19 s (53 atoms, 3×3×3 k-mesh) to 59 s (53 atoms, 175 k-points) on 16 vCPUs (AMD EPYC), summing to 1.8 min.", "Our DFT code, r²SCAN single point (6 atoms, 243 k-points): 7 s on 4 vCPUs (AMD EPYC).", "Together these used 71 vCPU-minutes.", "Its runs, timed or not, include those on the perfect crystal, but not any shared ones behind its element's energy."]}}